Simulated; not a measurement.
{"formula": "Ca3SnH2", "space_group": "Cmcm", "property": "infrared spectrum", "method": {"name": "r²SCAN, from the harmonic vibrations at Γ and the Born charges", "program": "dft", "known_error": "In our tests of r²SCAN on 200 measured infrared and Raman lines of 41 crystals, half of the frequencies were within 1.6% and nine in ten within 7%, soft ones worst, but no intensity was compared with a measurement."}, "notes": ["By symmetry, the optical modes are 5Ag + 6B1g + 3B2g + 4B3g, seen in Raman spectra alone; 4B1u + 5B2u + 4B3u, seen in infrared spectra alone; and 2Au, seen in neither.", "Only a few kinds of bond are examined in naming a mode's motion, so it may also stretch others.", "The lines are at their harmonic, transverse frequencies. Stability away from Γ wasn't calculated. Intensities are areas, averaged over directions and for a mole of the formula as it's written. A relative one has the largest as 100, and is null where symmetry forbids the line. Brackets give the direction of the field that is absorbed. Only the main shares of the kinetic energy are given.", "The values leave out spin–orbit coupling."], "caution": "Some of these results are doubtful; see the notes after them.", "structure": {"cell": {"a": 8.852, "b": 11.364, "c": 5.233}, "sites": [["Ca", "4c", 0, 0.1094, 0.25], ["Ca", "8g", 0.2027, 0.3891, 0.25], ["Sn", "4c", 0, 0.6932, 0.25], ["H", "8e", 0.1516, 0, 0]], "relaxed_in": "r²SCAN", "starting_structure": "a measured one from the Crystallography Open Database"}, "values": {"infrared_active_lines": 13, "strongest_line_cm-1": 964, "its_intensity_km_per_mol": 4840, "total_intensity_km_per_mol": 12208, "highest_polar_longitudinal_frequency_cm-1": 1129, "lines": [{"frequency_cm-1": 51, "symmetry": "B1g", "relative_intensity": null, "raman_active": true, "kinetic_energy": "Ca 80%, Sn 20%"}, {"frequency_cm-1": 76, "symmetry": "Ag", "relative_intensity": null, "raman_active": true, "kinetic_energy": "Sn 93%"}, {"frequency_cm-1": 84, "symmetry": "B1g", "relative_intensity": null, "raman_active": true, "kinetic_energy": "Sn 69%, Ca 31%"}, {"frequency_cm-1": 93, "symmetry": "B2u (∥ b)", "relative_intensity": 5, "raman_active": false, "kinetic_energy": "Ca 54%, Sn 46%"}, {"frequency_cm-1": 95, "symmetry": "B3u (∥ a)", "relative_intensity": 6, "raman_active": false, "kinetic_energy": "Ca 50%, Sn 49%"}, {"frequency_cm-1": 97, "symmetry": "B3g", "relative_intensity": null, "raman_active": true, "kinetic_energy": "Sn 97%"}, {"frequency_cm-1": 119, "symmetry": "B3u (∥ a)", "relative_intensity": 0, "raman_active": false, "kinetic_energy": "Ca 100%"}, {"frequency_cm-1": 127, "symmetry": "B1u (∥ c)", "relative_intensity": 5, "raman_active": false, "kinetic_energy": "Ca 55%, Sn 44%"}, {"frequency_cm-1": 134, "symmetry": "B2g", "relative_intensity": null, "raman_active": true, "kinetic_energy": "Ca 99%"}, {"frequency_cm-1": 134, "symmetry": "B2u (∥ b)", "relative_intensity": 0, "raman_active": false, "kinetic_energy": "Ca 95%"}, {"frequency_cm-1": 142, "symmetry": "Ag", "relative_intensity": null, "raman_active": true, "kinetic_energy": "Ca 96%"}, {"frequency_cm-1": 154, "symmetry": "B1g", "relative_intensity": null, "raman_active": true, "kinetic_energy": "Ca 88%"}, {"frequency_cm-1": 168, "symmetry": "Ag", "relative_intensity": null, "raman_active": true, "kinetic_energy": "Ca 97%"}, {"frequency_cm-1": 168, "symmetry": "B3g", "relative_intensity": null, "raman_active": true, "kinetic_energy": "Ca 98%"}, {"frequency_cm-1": 169, "symmetry": "B1u (∥ c)", "relative_intensity": 0, "raman_active": false, "kinetic_energy": "Ca 93%"}, {"frequency_cm-1": 183, "symmetry": "B1g", "relative_intensity": null, "raman_active": true, "kinetic_energy": "Ca 99%"}, {"frequency_cm-1": 188, "symmetry": "Au", "relative_intensity": null, "raman_active": false, "kinetic_energy": "Ca 100%"}, {"frequency_cm-1": 231, "symmetry": "B3g", "relative_intensity": null, "raman_active": true, "kinetic_energy": "Ca 99%"}, {"frequency_cm-1": 233, "symmetry": "B2u (∥ b)", "relative_intensity": 0, "raman_active": false, "kinetic_energy": "Ca 99%"}, {"frequency_cm-1": 244, "symmetry": "B3u (∥ a)", "relative_intensity": 0, "raman_active": false, "kinetic_energy": "Ca 98%"}, {"frequency_cm-1": 256, "symmetry": "Ag", "relative_intensity": null, "raman_active": true, "kinetic_energy": "Ca 100%"}, {"frequency_cm-1": 878, "symmetry": "B1u (∥ c)", "relative_intensity": 21, "raman_active": false, "kinetic_energy": "H 98%", "motion": "stretches Ca–H"}, {"frequency_cm-1": 883, "symmetry": "B2g", "relative_intensity": null, "raman_active": true, "kinetic_energy": "H 100%", "motion": "stretches Ca–H"}, {"frequency_cm-1": 928, "symmetry": "B1g", "relative_intensity": null, "raman_active": true, "kinetic_energy": "H 99%", "motion": "stretches Ca–H"}, {"frequency_cm-1": 938, "symmetry": "Au", "relative_intensity": null, "raman_active": false, "kinetic_energy": "H 100%", "motion": "stretches Ca–H"}, {"frequency_cm-1": 947, "symmetry": "B2g", "relative_intensity": null, "raman_active": true, "kinetic_energy": "H 99%", "motion": "stretches Ca–H"}, {"frequency_cm-1": 962, "symmetry": "B1u (∥ c)", "relative_intensity": 27, "raman_active": false, "kinetic_energy": "H 99%", "motion": "stretches Ca–H"}, {"frequency_cm-1": 964, "symmetry": "B2u (∥ b)", "relative_intensity": 100, "raman_active": false, "kinetic_energy": "H 99%", "motion": "stretches Ca–H"}, {"frequency_cm-1": 965, "symmetry": "B3u (∥ a)", "relative_intensity": 84, "raman_active": false, "kinetic_energy": "H 98%", "motion": "stretches Ca–H"}, {"frequency_cm-1": 1024, "symmetry": "B3g", "relative_intensity": null, "raman_active": true, "kinetic_energy": "H 100%", "motion": "stretches Ca–H"}, {"frequency_cm-1": 1070, "symmetry": "Ag", "relative_intensity": null, "raman_active": true, "kinetic_energy": "H 99%", "motion": "stretches Ca–H"}, {"frequency_cm-1": 1103, "symmetry": "B1g", "relative_intensity": null, "raman_active": true, "kinetic_energy": "H 99%", "motion": "stretches Ca–H"}, {"frequency_cm-1": 1124, "symmetry": "B2u (∥ b)", "relative_intensity": 3, "raman_active": false, "kinetic_energy": "H 100%", "motion": "stretches Ca–H"}]}, "ground_state": {"method": "r²SCAN", "program": "dft", "energy_above_hull_meV_per_atom": 0, "magnetic_order": "none"}, "notes_on_the_results": {"notes": ["The second strongest line, at 965 cm⁻¹, is 84% as strong as the strongest, so a small error could make them change places.", "The Born charges, as means over directions and each element's atoms, are 2.09 for Ca, −3.57 for Sn and −1.35 for H. A line's dipole needn't follow from the mean Born charges, since their principal values run from 1.13 to 2.98 for Ca and from −1.60 to −1.03 for H.", "The remaining notes are on the crystal's structure and ground state.", "In r²SCAN, a gap as narrow as this crystal's is often half the real one, or less."]}, "run_times": {"this_property": ["r²SCAN DFPT Γ-point phonons, permittivity and Born charges with their ground state (12 atoms, 175 k-points, further k-points of its own for the field's response): 7 s on one H100 GPU."]}}